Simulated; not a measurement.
{"property": "XPS core-level shifts at a defect", "host": "Hf₀.₅Zr₀.₅O₂ in hafnia's polar orthorhombic form, with Hf and Zr in alternate (001) planes", "formula": "HfZrO4", "space_group": "Pc", "defect": "Sr on a site of Hf next to Y on a site of Zr", "symbol": "Sr_Hf–Y_Zr(-1)", "charge": -1, "series": ["Core-level shifts of Y in Hf₀.₅Zr₀.₅O₂ in hafnia's polar orthorhombic form, with Hf and Zr in alternate (001) planes", "Core-level shifts of Sr in Hf₀.₅Zr₀.₅O₂ in hafnia's polar orthorhombic form, with Hf and Zr in alternate (001) planes", "Core-level shifts of the host's atoms around a guest on a site of Hf next to Y on a site of Zr in Hf₀.₅Zr₀.₅O₂ in hafnia's polar orthorhombic form, with Hf and Zr in alternate (001) planes"], "method": "Every value is calculated by DFT, and not measured, in the plane-wave PAW program VASP 6.6.1. The cell has 144 sites, on a lattice from r²SCAN in our DFT code, with one mean-value k-point, a cutoff of 410 eV and the PAW files Hf_sv_GW, O, Sr_sv, Y_sv and Zr_sv. The start is the lowest state of this charge in an earlier search of many sites, shapes and spins, in r²SCAN and HSE06. Its relaxation is in the meta-GGA r²SCAN, as a closed shell. That state's bonds, charges and core levels are used to choose at most three atoms, within 5.5 Å of the defect. On that structure, r²SCAN, the screened hybrid HSE06 and the GGA PBEsol give each one's binding energy as the difference of two total energies (ΔSCF), without and with a whole core hole. Its electron leaves the cell, the valence electrons relax, and the atoms and the other core electrons are held. The hole has no spin, and there is no spin–orbit coupling. Such an energy holds a constant of the PAW file, so only its shift is given, from a reference in the same supercell. Our own code aligns each cell with the perfect one by its far atoms' core levels, and takes out the potential of a charged defect's images, as Kumagai and Oba's point charges (Phys. Rev. B 89, 195205) in the crystal's calculated static permittivity. Bader charges are from critic2, with the smooth valence density summed in the whole density's basins, so they can differ from all-electron ones. The warm-ups start from neutral atoms' density, which in a charged cell draws a harmless warning from VASP's mixer (BRMIX).", "definitions": "A positive shift is to a higher binding energy. It's that between two peaks of one sample, with one Fermi level, in the limit of few defects. A defect that moves the Fermi level also moves all the peaks together, which isn't counted. A charged defect's own potential is counted, with no screening by free carriers or by a nearby defect of the other sign. The initial-state part is from the Kohn–Sham core level in the ground state, and the screening part is the rest, which is negative where the electrons screen the hole better than at the reference. The final state is the one that an SCF with a closed shell reached, and there are no satellites, widths or intensities. Few atoms lie beside a dilute defect, so a shift doesn't show that its peak could be seen. A small v is a vacancy.", "lab_check": "This method missed its lab check, whose mark was a mean miss of 25%. On 36 shifts of a host's atom with one or two known bonds changed, r²SCAN's mean miss was 0.63 eV, or 56% of the measured shifts' mean size (59% in HSE06 and 52% in PBEsol). Of the 34 that were measured at 0.3 eV or more, it gave 33 the right sign and 1 almost no shift, but it gave the smaller shift of Si–H in silicon the wrong sign. All are lines of O, C, Si, Ge or As, so no metal's line was checked, and none was measured at a lone defect in a bulk crystal. They are of the same bond at a surface, at an interface or in a film, where its strain, screening and charge differ. Our shift was too large in 13 of the 14 where our defect was charged (mostly O–H), and too small in 15 of the 22 where it was neutral. On 6 shifts between two forms of a guest, mostly in heavily doped or implanted samples, r²SCAN's mean miss was 2.55 eV (89%), with every sign right. Most of that miss is from two shifts in SiO₂ between forms of opposite charge, which it made about 2.5 times too large.", "known_error": "In our tests in r²SCAN, a cell about twice as large moved 35 shifts at 16 charged defects by a mean 0.02 eV (1.5% of their mean size) and at most 0.08, and 12 shifts at 6 neutral ones by a mean 0.04 eV (6%) and at most 0.15, at a deep defect in silicon. A cutoff of 600 eV with harder PAW files for the light elements moved 20 shifts by a mean 0.01 eV (0.7%). Like atoms' core levels in the perfect cells differ by up to 0.04 eV, and mostly by under 0.01, so a shift of under 0.1 eV means little. Searching 61 defects again, with three times the random moves, found a lower state at 7 of their 183 stable charges (4%).", "lines": [{"line": "Y 3d", "atom": "Y1", "which": "the defect's own Y", "neighbours_in_r²SCAN": "8 O at 2.11 to 3.06 Å", "Bader_charge_in_r²SCAN_e": 2.22, "against": "the line of Y_Hf(-1) in the same crystal", "shift_eV": {"r²SCAN": 0.14, "HSE06": 0.17, "PBEsol": 0.11}, "agreement_between_methods": "The three methods agree on the sign. They span 0.06 eV, or 43% of their mean size.", "parts_in_r²SCAN_eV": {"initial_state": 0.16, "screening": -0.02}, "alignment_and_images_included_in_r²SCAN_eV": -0.06, "reference_sites_in_r²SCAN": [{"neighbours": "7 O at 2.16 to 2.35 Å", "Bader_charge_e": 2.24}]}, {"line": "Sr 3d", "atom": "Sr2", "which": "the defect's own Sr", "neighbours_in_r²SCAN": "8 O at 2.34 to 2.92 Å", "Bader_charge_in_r²SCAN_e": 1.6, "against": "the line of Sr_Hf(-2) in the same crystal", "shift_eV": {"r²SCAN": 1.21, "HSE06": 1.25, "PBEsol": 1.15}, "agreement_between_methods": "The three methods agree on the sign. They span 0.10 eV, or 8% of their mean size.", "parts_in_r²SCAN_eV": {"initial_state": 1.19, "screening": 0.02}, "alignment_and_images_included_in_r²SCAN_eV": 0.08, "reference_sites_in_r²SCAN": [{"neighbours": "8 O at 2.26 to 3.09 Å", "Bader_charge_e": 1.58}]}, {"line": "O 1s", "atom": "O5", "which": "the O whose bonds the defect changes most, or one of several such, which is on or near a site of its own, 2.2 Å from the nearest part of the defect", "neighbours_in_r²SCAN": "1 O at 1.49 Å, 1 Hf at 2.08 Å, 1 Y at 2.24 Å and 1 Sr at 2.64 Å", "Bader_charge_in_r²SCAN_e": -0.75, "against": "the line of O on the same kind of site in the perfect crystal", "note": "With the hole the lowest empty level lies only 0.17 eV in r²SCAN and 0.12 eV in PBEsol above the highest filled one, at this k-point, and the far atoms feel only part of the charge that they do of a hole in the perfect crystal (72% in PBEsol). So some charge may have fallen towards that hole, or another final state may lie close by, and this shift is less sure.", "shift_eV": {"r²SCAN": 2.75, "HSE06": 2.99, "PBEsol": 2.56}, "shift_from_the_mean_line_of_all_its_sites_eV": {"r²SCAN": 2.53, "HSE06": 2.75, "PBEsol": 2.33}, "agreement_between_methods": "The three methods agree on the sign. They span 0.43 eV, or 16% of their mean size.", "parts_in_r²SCAN_eV": {"initial_state": 2.68, "screening": 0.07}, "alignment_and_images_included_in_r²SCAN_eV": -0.24, "reference_sites_in_r²SCAN": [{"share": 0.25, "neighbours": "2 Hf at 2.12 to 2.24 Å and 2 Zr at 2.15 to 2.26 Å", "Bader_charge_e": -1.34, "shift_from_the_mean_eV": 0.21}, {"share": 0.25, "neighbours": "2 Hf at 2.13 to 2.25 Å and 2 Zr at 2.13 to 2.26 Å", "Bader_charge_e": -1.34, "shift_from_the_mean_eV": 0.23}, {"is_this_atom's": true, "share": 0.25, "neighbours": "2 Hf at 2.04 to 2.13 Å and 1 Zr at 2.17 Å", "Bader_charge_e": -1.32, "shift_from_the_mean_eV": -0.22}, {"share": 0.25, "neighbours": "2 Zr at 2.04 to 2.16 Å and 1 Hf at 2.13 Å", "Bader_charge_e": -1.32, "shift_from_the_mean_eV": -0.22}]}], "structure_in_r²SCAN": {"shape": "One Y lies on a 7-fold site of Zr, with 8 O at 2.11 to 3.06 Å. One Sr lies 0.30 Å from a 7-fold site of Hf, with 8 O at 2.34 to 2.92 Å. Those two atoms are 3.65 Å apart. Of the host's other atoms, these have drawn together: O–O from 2.54 to 1.49 Å and Hf–O from 3.28 to 2.35 Å.", "largest_force_eV_per_Å": 0.03, "triplet_above_the_closed_shell_at_this_structure_and_k_point_eV": 3.46, "nearest_and_most_shifted_atoms": {"columns": "atom, x, y and z (Å from the defect's middle), Bader charge (e), and initial-state shift (eV; O 1s, Sr 3d and Y 3d) from its own site in the perfect crystal, or for one of the defect's own atoms from its reference", "rows": ["Y1 -0.009 1.233 -1.345 +2.22 +0.16", "Sr2 0.009 -1.232 1.345 +1.60 +1.19", "O3 0.720 -0.650 -1.949 -1.34 -0.50", "O4 1.530 2.301 -2.539 -1.35 -0.16", "O5 -1.069 1.072 0.626 -0.75 +2.68", "O6 -1.275 2.697 -2.479 -1.36 -0.37", "O7 1.303 2.313 0.137 -1.35 -0.52", "O8 -1.947 0.169 -1.974 -1.33 -0.46", "O9 -1.352 -2.559 2.707 -1.33 -0.54", "O10 1.974 -0.278 0.436 -1.33 -0.56", "O11 -1.302 2.487 0.218 -0.75 +2.35", "O12 0.764 -0.413 3.495 -1.30 -0.61", "O13 -1.520 -2.579 -0.010 -1.33 -0.43", "O14 1.347 -2.931 0.036 -1.34 -0.67", "O15 1.443 -2.866 2.692 -1.33 -0.49", "O16 -1.818 0.123 3.174 -1.33 +0.24"]}, "references": {"Sr_Hf(-2)": "One Sr lies on a 7-fold site of Hf, with 8 O at 2.26 to 3.09 Å.", "Y_Hf(-1)": "One Y lies on a 7-fold site of Hf, with 7 O at 2.16 to 2.35 Å."}, "primitive_cell_Å": ["0.0000 5.0511 0.0000", "-0.0077 0.0000 5.0781", "5.2654 0.0000 -0.0080"], "supercell_matrix": [[-2, 1, -1], [1, -2, -1], [-1, -2, 1]], "nearest_image_Å": 12.5}, "run_times": ["r²SCAN relaxation in VASP, with core levels and a triplet's single point, 3 runs (144 atoms): 928 to 1,635 s each on 16 vCPUs (AMD EPYC).", "r²SCAN relaxation of the perfect cell in VASP, with core levels (144 atoms): 748 s on 16 vCPUs (AMD EPYC).", "r²SCAN single point in VASP, and its Bader charges in critic2, 4 runs (144 atoms): 177 to 249 s each on 16 vCPUs (AMD EPYC, Intel Xeon).", "r²SCAN single points without a core hole and with each, in VASP, from a semilocal warm-up, 4 runs (144 atoms): 310 to 1,312 s each on 16 vCPUs (AMD EPYC, Intel Xeon).", "HSE06 single point without a core hole, in VASP, from a semilocal warm-up, 4 runs (144 atoms): 1,099 to 1,634 s each on 16 vCPUs (AMD EPYC).", "HSE06 single point with a core hole, in VASP, from a semilocal warm-up, 9 runs (144 atoms): 953 to 1,932 s each on 16 vCPUs (AMD EPYC, Intel Xeon).", "PBEsol single points without a core hole and with each, in VASP, from a semilocal warm-up, 4 runs (144 atoms): 391 to 835 s each on 16 vCPUs (AMD EPYC, Intel Xeon).", "PBEsol single point without a core hole, in VASP, from a semilocal warm-up (144 atoms): 122 s on 16 vCPUs (AMD EPYC)."]}